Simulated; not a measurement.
{"step": "SiCl4* → SiCl3* + Cl*", "covered_by": "CH2CHCH2*, 3 in the cell, or 2.9 a nm²", "face": "δ-Ni₂Si(100)", "about": "Part of a network of reactions for the thermal atomic layer deposition of Ni2Si on itself. The slab was cut from the crystal at rev-vdW-DF2's lattice (a = 5.016, b = 3.715, c = 7.040 Å), and is 6.9 Å thick, with its lowest 44% of atoms held and Ni outermost. In rev-vdW-DF2 it had the lowest surface energy, by only 1 to 3%, of 57 endings of 9 low-index faces that aren't polar, each in its smallest cell, at chemical potentials midway between those of the film's equilibria with its two neighbouring solids. In rev-vdW-DF2's tests of this slab with Cl, CO and an adatom, a finer k-mesh than the energies' moved an energy of adsorption by up to 0.007 eV (0.5%), a wider cell (where the site was the same) by 0.009 eV (0.7%), and more held layers by 0.07 eV (5.0%), where the percentages are of those energies' mean size. The film is taken to be this form of the crystal, though it may grow in another, or be amorphous.", "method": "Plane-wave PAW DFT in our DFT code. rev-vdW-DF2 made the structures and vibrations, from starts that learned potentials proposed, and r²SCAN+rVV10, optB88-vdW and RPBE are single points on those structures. optB88-vdW is close kin to rev-vdW-DF2, so their agreement shows little. RPBE has no dispersion, so it binds large fragments too weakly, to the slab and to each other. A star marks what is adsorbed. Energies are electronic, with no zero-point energy unless they say so. PET-MAD ran with D3 dispersion. The slab is Ni48Si24, with its lowest 32 atoms held, in a cell of 1.05 nm² by 25 Å, with a dipole correction. Its k-mesh is 2×2 shifted for structures and 3×3 for energies, which are extrapolated from a Gaussian smearing of 0.2 eV. Each energy had a search for lower electronic states. rev-vdW-DF2's also tested for a magnet, and the other methods have spin only where it found one. In a bond or a structure the slab's atoms are marked (s) and the layer's (l), and z is from the slab's highest atom under the layer alone. Atoms count as bonded within 1.22 times the sum of their covalent radii plus 0.1 Å, and hollows of different stacking aren't told apart. Wavenumbers are with the slab held still, so by the reduced mass the stretch of a bond to one of its atoms is too low, by up to about half where that atom is much the lighter. The layer is held still too, so the stretch of a heavy atom's bond to one of its light atoms can be several times too low. The layer's copies are spectators, and whatever the equation names is added to them. Every structure has that same count, which stay whole on the slab but are arranged anew, and its energy is taken against the layer alone, as its own search arranged it, which needn't be the lowest way. What is added can squeeze the spectators into the rest of a small cell, which can cost more than on a wide face at this coverage. Only a metal atom that is added, bare or in a complex, may bond to spectators, and not if one of its ligands is their like. Any other bond to one counts as another species, and so as another step. Whether such a layer would form, or last at a process's temperature, isn't tested here. Each reactant and product is at its lowest found, in a cell of its own with the whole layer. But SiCl4* was sought by landing the free molecule, so a lower form may lie behind a barrier. A path may pass through such a form, and the values still count from the given one.", "the_layer_alone_in_rev-vdW-DF2": {"copies_by_their_bonds": {"C to 1 Ni (×3)": 3}}, "search": "The learned potential PET-MAD began 18 scans and 40 guesses with the bonds half made, tried tops in 64 further arrangements of the spectators, and refined the lowest. DFT tried 2 of its lowest paths, and a lower one may exist. Moves between sites, of the spectators too, are taken to be faster than the step.", "known_errors": ["Against 15 barriers of small molecules on Ru, Rh, Ir and NiAl, derived from measurements (three are those of functionals that match molecular beams, one of them RPBE), the mean absolute error was 0.41 eV (46% of the mean size) in rev-vdW-DF2, 0.50 (55%) in r²SCAN+rVV10, 0.35 (39%) in optB88-vdW and 0.16 (18%) in RPBE. On average rev-vdW-DF2 put the 7 from the gas 0.56 eV (77%) too low, the 5 splittings on the surface 0.29 eV (31%) too low and the 3 recombinations 0.28 eV (22%) too high. In rev-vdW-DF2, 29 differences between them of over 0.2 eV (0.87 on average) were 58% off, and 86% had the right sign. So rev-vdW-DF2 missed our pass mark (0.2 eV and 25%, with differences under 50% off and 85% right in sign). RPBE met it. Trends between faces are barely tested. No measured case had a halogen, a precursor or a large ligand, or was on Mo or a silicide.", "That check is of clean faces. Among spectators only two values were checked, water's binding among O on Ru and CO's barrier to burning among O on Rh (with 0.44 of a layer, against the measured 0.5), and the mean absolute error was 0.18 eV (20% of the mean size) in rev-vdW-DF2, 0.33 (37%) in r²SCAN+rVV10, 0.18 (21%) in optB88-vdW and 0.27 (30%) in RPBE. These are too few for a pass.", "A lower arrangement may exist. A fragment that is no step's reactant has seldom had such a start.", "Of 161 random states and tops on covered faces, a search twice as long from another seed found one lower by over 0.1 eV for 29 (18%), by 1.12 eV at most, and only a higher one for 25. It found one for 1 of the 2 that had none.", "In 14 random cases with no spin in the narrower cells, VASP's r²SCAN+rVV10 gave the saddles' heights over their two ends within 0.008 eV of this program's on average (1.0% of their mean size), and 0.04 eV at worst."], "outcome": "The top is a saddle that was converged on DFT's forces, with a negative curvature along its mode. DFT relaxations from its two sides gave the structures before and after it. Those could stop at 0.05 eV/Å, so either may be a shelf and no true minimum.", "top_above_the_reactants_eV": {"covered": {"rev-vdW-DF2": 0.96, "r²SCAN+rVV10": 0.92, "optB88-vdW": 1.01, "RPBE": 1.84, "range": "0.92 eV, 78% of their mean size (0.09 eV without RPBE)"}, "clean": {"rev-vdW-DF2": 0.4, "r²SCAN+rVV10": 0.45, "optB88-vdW": 0.44, "RPBE": 0.5}}, "top_above_the_free_molecule_eV": {"covered": {"rev-vdW-DF2": 0.48, "r²SCAN+rVV10": 0.41, "optB88-vdW": 0.35, "RPBE": 2.15, "range": "1.80 eV, 212% of their mean size (0.13 eV without RPBE)", "signs": "agree"}, "clean": {"rev-vdW-DF2": -0.55, "r²SCAN+rVV10": -0.7, "optB88-vdW": -0.55, "RPBE": 0.59}}, "rise_of_the_top_from_the_clean_face_eV": {"rev-vdW-DF2": 1.03, "r²SCAN+rVV10": 1.11, "optB88-vdW": 0.9, "RPBE": 1.56, "range": "0.66 eV, 57% of their mean size (0.21 eV without RPBE)", "signs": "agree"}, "rates": {"about": "By transition-state theory, at kT/h over the highest in free energy of the top and the two sides, with no tunnelling, diffusion or count of equivalent paths. Where two fragments meet, a constant is per site, and is to be multiplied by both coverages. The adsorbate's atoms vibrate harmonically on a rigid slab, with imaginary modes and those under 50 cm⁻¹ raised to that, which understates the entropy of what is loosely bound. They leave out the layer's own vibrations and the entropy of its arrangements. The products apart have no energy here, so no rise to them is counted.", "°C": [200, 300, 400], "forward": {"rev-vdW-DF2_zero_point_change_to_the_top_eV": -0.02, "rev-vdW-DF2_prefactor_over_the_top_at_300_°C_per_s": "4.4e+11", "log10_rate_constant_per_s": {"rev-vdW-DF2": [1.5, 3.3, 4.6], "r²SCAN+rVV10": [2.0, 3.7, 4.9], "optB88-vdW": [1.0, 2.9, 4.2], "RPBE": [-7.8, -4.4, -2.0], "range": [9.8, 8.1, 6.9], "range_without_RPBE": [1.0, 0.8, 0.7]}}, "from_the_gas": {"about": "Of an ideal gas that is trapped at every collision, and then either leaves or takes this step, on 15 sites a nm². It assumes a free way to where the path begins, which may be a ready hole in the layer, so the real chance may be orders of magnitude lower.", "collisions_per_site_and_s_at_10_Pa": [6200.0, 5600.0, 5200.0], "log10_chance_per_collision_if_the_way_in_is_free": {"rev-vdW-DF2": [-9.6, -8.6, -7.8], "r²SCAN+rVV10": [-8.9, -7.9, -7.2], "optB88-vdW": [-8.3, -7.5, -6.8], "RPBE": [-27.5, -23.3, -20.3], "range": [19.2, 15.8, 13.5], "range_without_RPBE": [1.3, 1.1, 1.0]}}}, "in_rev-vdW-DF2": {"apart": {"SiCl4*": "it lies clear of the slab", "Cl*": "Cl to 1 Ni and 1 Si"}, "along_the_path": {"before": {"eV_against_the_top_on_the_structures_mesh": -0.62, "parting_Si2–Cl3_Å": 2.1, "bonded": "Cl to 1 Ni"}, "top": {"eV_against_the_top_on_the_structures_mesh": 0.0, "parting_Si2–Cl3_Å": 2.17, "bonded": "Cl to 1 Ni"}, "after": {"eV_against_the_top_on_the_structures_mesh": -1.17, "parting_Si2–Cl3_Å": 3.49, "bonded": "Si to 2 Ni; Cl to 1 Ni and 1 Si"}}, "at_the_top": {"bonds_to_the_slab_Å": {"Cl3–Ni(s)": [2.27]}, "own_bonds_Å": {"Cl1–Si2": 2.05, "Si2–Cl3": 2.17, "Si2–Cl4": 2.08, "Si2–Cl5": 2.08}, "bader_charge_e": -0.24, "bader_charges_e": {"Cl1": -0.72, "Si2": 2.58, "Cl3": -0.67, "Cl4": -0.71, "Cl5": -0.71}, "work_function_eV": {"the_layer_alone": 4.24, "with_it": 4.6}, "wavenumbers_cm-1": "117i 32 46 70 89 102 141 155 177 201 241 311 452 513 543", "to_the_nearest_spectators_Å": ["Cl3–H(l) 2.52", "Si2–H(l) 2.73", "Cl3–H(l) 3.11"], "structure_Å": "Cl1 0.00 0.00 3.01; Si2 -1.91 0.64 2.64; Cl3 -3.16 -1.09 2.23; Cl4 -1.68 2.62 2.08; Cl5 -2.75 0.96 4.52; Ni(s) -2.79 -0.45 0.08; H(l) -0.94 -2.28 2.27; H(l) -4.55 1.10 2.14; H(l) -5.00 -3.57 1.87"}}, "notes": ["SiCl4* is bound differently on the clean face (Cl to 1 Ni (×2)), so the two faces' values are of unlike states.", "On the clean face, the saddle's mode hardly changes the reacting Si–Cl distance, so it's mainly another motion, such as a turn, a slide or an approach to the slab.", "In RPBE the reactant lies above the free molecule at this structure, so barriers and rates from that state mean little there."], "run_times": ["a search for a fragment's layers with the learned potential PET-MAD (152 atoms): 7,235 s on 16 vCPUs (AMD EPYC).", "anneals by molecular dynamics, and relaxations with a learned potential, and not DFT (96 atoms): 108 s on one shared H100.", "relaxations with a learned potential, and not DFT (96 atoms): 2 s on one shared H100.", "rev-vdW-DF2 relaxation of a slab in our DFT code, 5 runs (96 atoms): 134 to 359 s each on 16 vCPUs (AMD EPYC, Intel Xeon).", "rev-vdW-DF2 single point on a slab in our DFT code, with a search for lower electronic states, 3 runs (96 to 101 atoms): 38 to 431 s each on 16 vCPUs (AMD EPYC).", "a search for a fragment's poses with the learned potential PET-MAD (77 atoms): 363 s on 16 vCPUs (AMD EPYC).", "a search for a step's saddles with the learned potential PET-MAD, 2 runs (77 to 101 atoms): 1,602 to 2,052 s each on 16 vCPUs (AMD EPYC, Intel Xeon).", "a search for a fragment's poses among spectators with the learned potential PET-MAD (101 atoms): 671 s on 16 vCPUs (Intel Xeon).", "rev-vdW-DF2 search for a saddle and its ends in our DFT code, with the learned potential PET-MAD choosing the steps (101 atoms): 1,992 s on 16 vCPUs (Intel Xeon).", "r²SCAN+rVV10 single point on a slab in our DFT code, with a search for lower electronic states, 2 runs (96 to 101 atoms): 183 to 297 s each on 16 vCPUs (AMD EPYC, Intel Xeon).", "optB88-vdW single point on a slab in our DFT code, with a search for lower electronic states, 2 runs (96 to 101 atoms): 57 to 65 s each on 16 vCPUs (AMD EPYC).", "RPBE single point on a slab in our DFT code, with a search for lower electronic states, 2 runs (96 to 101 atoms): 63 to 166 s each on 16 vCPUs (AMD EPYC, Intel Xeon).", "rev-vdW-DF2 force constants of an adsorbate by finite differences in our DFT code (101 atoms): 386 s on 16 vCPUs (AMD EPYC)."]}